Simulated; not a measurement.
{"formula": "Cu6Zn5Si", "space_group": "Cmmm", "property": "optical response and colour of a metal", "method": {"name": "r²SCAN", "program": "dft", "known_error": "In our tests on 21 metals, its reflectance near 633 nm missed the measured one by 4 percentage points in the median, but by 19 to 28 in copper, TiN and AuAl₂, and in an earlier test by 38 in VN."}, "notes": ["The spectrum is that of independent particles, without local fields or spin–orbit coupling. The free electrons' damping isn't calculated, but taken as 0.1 eV. The transitions between bands are smeared by 0.1 eV, and their lifetimes, which would smooth peaks and dips, are left out.", "A reflectance is a flat surface's at normal incidence, and the colour is that of its mirror reflection in daylight. They and ε are means over polarisations. The film is free-standing and has that mean ε, and the sunlight is AM1.5G. The sphere is far smaller than the wavelength, and a value for a range is a mean over photon energy. The dip is the lowest clear local minimum from 390 to 750 nm, and its place is only rough.", "r²SCAN puts the filled d bands of Cu too high, so any transitions from them begin too low, in a true metal by some tenths of an eV.", "The lowest plasmon is taken as the first energy at which ε₁ rises through zero with an ε₂ under 2, or under 5 if that zero is sharp. The strongest peak of energy loss can lie far higher. Over 8 eV ε₁ often grazes zero, so the plasmon can be many eV wide, and another zero could have counted. Its energy hasn't been tested against measurement."], "structure": {"cell": {"a": 4.048, "b": 12.201, "c": 6.009}, "sites": [["Cu", "4k", 0, 0, 0.2621], ["Cu", "8n", 0, 0.3386, 0.2521], ["Zn", "2b", 0.5, 0, 0], ["Zn", "4i", 0, 0.168, 0], ["Zn", "4j", 0, 0.1721, 0.5], ["Si", "2c", 0.5, 0, 0.5]], "relaxed_in": "r²SCAN", "starting_structure": "a calculated one from the Alexandria database"}, "values": {"unscreened_plasma_energy_of_free_electrons_eV": 7.82, "least_unscreened_plasma_energy_over_polarisations_eV": 7.23, "polarisation_of_plasmon_and_onset": "along a", "lowest_plasmon_eV": 14.24, "interband_onset_eV": null, "reflectance_percent": {"450 nm": 58, "550 nm": 56, "633 nm": 59, "650 nm": 61}, "permittivity_at_633_nm": {"ε1": -6.7, "ε2": 13}, "dip_in_reflectance": {"wavelength_nm": 550, "reflectance_percent": 56}, "interband_ε2": {"0.5 eV": 79, "0.75 eV": 29, "1 eV": 16, "1.25 eV": 9.6, "1.5 eV": 8.4, "2 eV": 13, "3 eV": 14, "5 eV": 6.0}, "plasmonic_quality_−ε1/ε2_at_633_nm": 0.51, "colour_CIELAB": {"L*": 80, "a*": 2, "b*": -1, "C*": 3}, "sunlight_absorbed_by_an_opaque_piece_percent": 26, "daylight_through_a_10_nm_film_percent": 27, "width_of_hyperbolic_range_eV": 0.0, "absorption_of_a_small_sphere_in_water_um2_per_um3": {"400 to 700 nm": 17, "700 to 1350 nm": 3.4}, "mean_interband_ε2_from_800_to_2500_nm": 23}, "ground_state": {"method": "r²SCAN", "program": "dft", "energy_above_hull_meV_per_atom": 35, "magnetic_order": "none"}, "notes_on_the_results": {"notes": ["The free electrons' plasma energy is 7.82 eV (8.4 along a, 7.2 along b and 7.8 along c). The plasmon is given for light polarised along a, where the crystal conducts best. With the transitions between bands, the lowest plasmon lies at 14.24 eV, where that polarisation's ε₁ rises through zero and ε₂, with the free electrons' part, is 1.0.", "Up to 8 eV, the mean ε₂ of the transitions between bands has a local peak of 16 at 2.6 eV. For light polarised along a, the ε₂ of the transitions between bands is already over 1 at 0.3 eV, the lowest energy that is looked at, so no onset is given. A clear window, in which it stays under 1 just above the plasmon, is looked for only where the plasmon lies under 5 eV.", "At 633 nm, depending on the polarisation, it reflects 57% along a, 63% along b and 59% along c, a contrast of 6 points.", "The absorption of a small sphere of it in water has no strong, clear peak between 0.5 and 5 eV, but rises to 89 μm² per μm³ by 5 eV. The sphere's plasmon needs ε₁ near −3.5 and a small ε₂."]}, "run_times": {"this_property": ["r²SCAN single point with independent-particle optics (12 atoms, 432 k-points, 216-point k-mesh for the optics, 139 bands, k·p interpolation between the k-points): 4.0 min on 4 vCPUs (Intel Xeon)."]}}